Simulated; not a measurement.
{"formula": "Ba2Pt5Au12", "space_group": "R-3m", "property": "optical response and colour of a metal", "method": {"name": "r²SCAN", "program": "dft", "known_error": "In our tests on 21 metals, its reflectance near 633 nm missed the measured one by 4 percentage points in the median, but by 19 to 28 in copper, TiN and AuAl₂, and in an earlier test by 38 in VN."}, "notes": ["The spectrum is that of independent particles, without local fields or spin–orbit coupling. The free electrons' damping isn't calculated, but taken as 0.1 eV. The transitions between bands are smeared by 0.1 eV, and their lifetimes, which would smooth peaks and dips, are left out.", "A reflectance is a flat surface's at normal incidence, and the colour is that of its mirror reflection in daylight. They and ε are means over polarisations. The film is free-standing and has that mean ε, and the sunlight is AM1.5G. The sphere is far smaller than the wavelength, and a value for a range is a mean over photon energy.", "r²SCAN puts the filled d bands of Au too high, so any transitions from them begin too low, in a true metal by some tenths of an eV.", "The lowest plasmon is taken as the first energy at which ε₁ rises through zero with an ε₂ under 2, or under 5 if that zero is sharp."], "values": {"unscreened_plasma_energy_of_free_electrons_eV": 3.5, "least_unscreened_plasma_energy_over_polarisations_eV": 3.26, "polarisation_of_plasmon_and_onset": "along c", "lowest_plasmon_eV": null, "interband_onset_eV": null, "reflectance_percent": {"450 nm": 51, "550 nm": 50, "633 nm": 55, "650 nm": 55}, "permittivity_at_633_nm": {"ε1": -2.0, "ε2": 18}, "interband_ε2": {"0.5 eV": 54, "0.75 eV": 32, "1 eV": 24, "1.25 eV": 23, "1.5 eV": 26, "2 eV": 18, "3 eV": 13, "5 eV": 5.0}, "plasmonic_quality_−ε1/ε2_at_633_nm": 0.11, "colour_CIELAB": {"L*": 77, "a*": 4, "b*": 0, "C*": 4}, "sunlight_absorbed_by_an_opaque_piece_percent": 43, "daylight_through_a_10_nm_film_percent": 28, "width_of_hyperbolic_range_eV": 0.0, "absorption_of_a_small_sphere_in_water_um2_per_um3": {"400 to 700 nm": 17, "700 to 1350 nm": 5.9}, "mean_interband_ε2_from_800_to_2500_nm": 29}, "structure": {"cell": {"a": 9.594, "c": 13.992}, "sites": [["Ba", "6c", 0, 0, 0.3353], ["Pt", "6c", 0, 0, 0.1005], ["Pt", "9d", 0.5, 0, 0.5], ["Au", "18f", 0.2964, 0, 0], ["Au", "18h", 0.1652, 0.8348, 0.1806]], "relaxed_in": "r²SCAN", "starting_structure": "a calculated one from the Alexandria database"}, "ground_state": {"method": "r²SCAN", "program": "dft", "energy_above_hull_meV_per_atom": 59, "magnetic_order": "none"}, "notes_on_the_results": {"notes": ["The free electrons' plasma energy is 3.50 eV (3.3 across c and 3.9 along c). The plasmon is given for light polarised along c, where the crystal conducts best. That polarisation's ε₁ first rises through zero at 1.27 eV, but with an ε₂ of 22 that is too damped to count as a plasmon. That polarisation has no plasmon up to 24 eV.", "For light polarised along c, the ε₂ of the transitions between bands is already over 1 at 0.3 eV, the lowest energy that is looked at, so no onset is given.", "The absorption of a small sphere of it in water has no strong, clear peak between 0.5 and 5 eV, but rises to 89 μm² per μm³ by 5 eV. The sphere's plasmon needs ε₁ near −3.5 and a small ε₂.", "From 2.29 eV to 2.42 eV, ε₁ is negative for one polarisation and positive for another, and that is the widest of several such stretches. But to count as hyperbolic it has to be larger in size than ε₂ in both, and no such range is 0.05 eV wide. Within that stretch it comes nearest at 2.39 eV, where ε is 0.45 + 15i across c and −0.43 + 15i along c."]}, "run_times": {"this_property": ["r²SCAN single point with independent-particle optics (19 atoms, 175 k-points, 313 bands, k·p interpolation between the k-points): 6.0 min on 4 vCPUs (Intel Xeon)."]}}